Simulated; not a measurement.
{"fragment": "SiH2Cl2", "formula": "SiH2Cl2", "covered_by": "O*, 18 in the cell, or 14.5 a nm²", "face": "tetragonal WSi₂(112)", "about": "Part of a network of reactions for the thermal atomic layer deposition of WSi2 on itself. The slab was cut from the crystal at rev-vdW-DF2's lattice (a = 3.226, c = 7.858 Å), and is 8.4 Å thick, with its lowest 57% of atoms held and Si outermost. In rev-vdW-DF2 it had the lowest surface energy of 19 endings of 9 low-index faces that aren't polar, each in its smallest cell, at chemical potentials midway between those of the film's equilibria with its two neighbouring solids. In rev-vdW-DF2's tests of this slab with Cl, CO and an adatom, a finer k-mesh than the energies' moved an energy of adsorption by up to 0.005 eV (0.3%), a wider cell (where the site was the same) by 0.04 eV (2.4%), and more held layers by 0.09 eV (5.5%), where the percentages are of those energies' mean size. Its outer atoms shift off their symmetric places, in patterns that lie within 0.02 eV a cell of one another. The film is taken to be this form of the crystal, though it may grow in another, or be amorphous.", "method": "Plane-wave PAW DFT in our DFT code. rev-vdW-DF2 made the structures and vibrations, from starts that learned potentials proposed, and r²SCAN+rVV10, optB88-vdW and RPBE are single points on those structures. optB88-vdW is close kin to rev-vdW-DF2, so their agreement shows little. RPBE has no dispersion, so it binds large fragments too weakly, to the slab and to each other. A star marks what is adsorbed. Energies are electronic, with no zero-point energy unless they say so. PET-MAD ran with D3 dispersion. The slab is W24Si60, with its lowest 48 atoms held, in a cell of 1.24 nm² by 27.5 Å, with a dipole correction. Its k-mesh is 2×2 shifted for structures and 3×3 for energies, which are extrapolated from a Gaussian smearing of 0.2 eV. Each energy had a search for lower electronic states. rev-vdW-DF2's also tested for a magnet, and the other methods have spin only where it found one. In a bond or a structure the slab's atoms are marked (s) and the layer's (l), and z is from the slab's highest atom under the layer alone. Atoms count as bonded within 1.22 times the sum of their covalent radii plus 0.1 Å, and hollows of different stacking aren't told apart. Wavenumbers are with the slab held still, so by the reduced mass the stretch of a bond to one of its atoms is too low, by up to about half where that atom is much the lighter. The layer is held still too, so the stretch of a heavy atom's bond to one of its light atoms can be several times too low. The layer's copies are spectators, and whatever the equation names is added to them. Every structure has that same count, which stay whole on the slab but are arranged anew, and its energy is taken against the layer alone, as its own search arranged it, which needn't be the lowest way. What is added can squeeze the spectators into the rest of a small cell, which can cost more than on a wide face at this coverage. Only a metal atom that is added, bare or in a complex, may bond to spectators, and not if one of its ligands is their like. Any other bond to one counts as another species, and so as another step. Whether such a layer would form, or last at a process's temperature, isn't tested here.", "the_layer_alone_in_rev-vdW-DF2": {"copies_by_their_bonds": {"O to 2 Si": 12, "O to 1 Si and 1 W": 3, "O to 2 Si and 1 W": 3}, "copies_under_a_slab_atom": 3, "it_rebuilds_the_face": "It moves atoms of the slab by up to about 1.5 Å."}, "known_errors": ["Against 9 binding energies of H, O and small molecules on Ru, Rh and Ir, derived from measurements, the mean absolute error was 0.33 eV (29% of the mean size) in rev-vdW-DF2, 0.49 (43%) in r²SCAN+rVV10, 0.33 (29%) in optB88-vdW and 0.29 (25%) in RPBE. In rev-vdW-DF2, all of them were too strong. RPBE's error is mostly that of NH₃ and two alkanes, which it binds too weakly or not at all. In rev-vdW-DF2, 7 differences between them of over 0.2 eV (0.61 on average) were 25% off, and 100% had the right sign. So rev-vdW-DF2 missed our pass mark (0.2 eV and 25%, with differences under 50% off and 85% right in sign). Trends between faces are barely tested. No measured case had a halogen, a precursor or a large ligand, or was on Mo or a compound.", "That check is of clean faces. Among spectators only two values were checked, water's binding among O on Ru and CO's barrier to burning among O on Rh (with 0.44 of a layer, against the measured 0.5), and the mean absolute error was 0.18 eV (20% of the mean size) in rev-vdW-DF2, 0.33 (37%) in r²SCAN+rVV10, 0.18 (21%) in optB88-vdW and 0.27 (30%) in RPBE. These are too few for a pass.", "A lower arrangement may exist. A fragment that is no step's reactant has seldom had such a start.", "Of 161 random states and tops on covered faces, a search twice as long from another seed found one lower by over 0.1 eV for 29 (18%), by 1.12 eV at most, and only a higher one for 25. It found one for 1 of the 2 that had none.", "In 14 random cases with no spin in the narrower cells, VASP's r²SCAN+rVV10 gave the saddles' heights over their two ends within 0.008 eV of this program's on average (1.0% of their mean size), and 0.04 eV at worst."], "search": "The learned potential PET-MAD relaxed 112 starts, and then 64 changes to the lowest. The starts brought the free molecule down onto the layer or into a hole in it, or took its poses from the clean face, so a lower form may lie behind a barrier. Some were set aside, as it bonded to a spectator (24 starts); one of the slab's atoms left its site (8 starts); two spectators came within bonding distance (1 start). Another learned potential relaxed the lowest again. DFT relaxed 6 of the proposed structures.", "reaction": "SiH2Cl2(g) → SiH2Cl2*", "its_energy_eV": {"covered": {"rev-vdW-DF2": -0.41, "r²SCAN+rVV10": -0.51, "optB88-vdW": -0.52, "RPBE": 0.32, "range": "0.84 eV, 191% of their mean size (0.11 eV without RPBE)", "signs": "differ, but only by RPBE's"}, "clean": {"rev-vdW-DF2": -0.38, "r²SCAN+rVV10": -0.39, "optB88-vdW": -0.46, "RPBE": 0.18}}, "rise_from_the_clean_face_eV": {"rev-vdW-DF2": -0.03, "r²SCAN+rVV10": -0.11, "optB88-vdW": -0.06, "RPBE": 0.14, "range": "0.25 eV, of values near zero (0.08 eV without RPBE)", "signs": "differ, but only by RPBE's"}, "in_rev-vdW-DF2": {"bonded": "no bond to the slab", "bonded_on_the_clean_face": "no bond to the slab", "bonds_to_the_slab_Å": "none, and the nearest contact is 3.01 Å", "own_bonds_Å": {"Cl1–Si2": 2.05, "Si2–H3": 1.48, "Si2–H4": 1.48, "Si2–Cl5": 2.08}, "bader_charge_e": 0.05, "bader_charges_e": {"Cl1": -0.73, "Si2": 2.74, "H3": -0.63, "H4": -0.62, "Cl5": -0.72}, "work_function_eV": {"the_layer_alone": 6.02, "with_it": 5.38}, "wavenumbers_cm-1": "30 34 48 53 75 103 190 485 543 577 678 828 920 2210 2233", "to_the_nearest_spectators_Å": ["Cl5–O(l) 3.12", "Si2–O(l) 3.18", "Cl5–O(l) 3.21"], "structure_Å": "Cl1 0.00 0.00 3.01; Si2 0.11 -1.94 3.69; H3 -0.35 -1.97 5.09; H4 1.49 -2.45 3.50; Cl5 -1.19 -3.15 2.62; O(l) -2.00 -5.52 0.75; O(l) 1.14 -2.18 0.68; O(l) -1.32 -1.34 -0.02"}, "doubts": ["Some of these results are doubtful; see the notes after them."], "notes_on_the_results": {"doubts": ["SiH2Cl2*, with the layer, moves an atom of the slab by about 1.54 Å, so it doesn't simply lie on the face as that was cut.", "On PET-MAD 23 of 112 starts of SiH2Cl2* broke up, so it may split where it reaches the slab, as most of those starts put it in a ready hole in the layer. Its state is only the lowest that stayed whole."]}, "run_times": ["a search for a fragment's layers with the learned potential PET-MAD (113 atoms): 4,256 s on 16 vCPUs (AMD EPYC).", "anneals by molecular dynamics, and relaxations with a learned potential, and not DFT (102 atoms): 132 s on one shared H100.", "relaxations with a learned potential, and not DFT, 2 runs (102 to 107 atoms): 3 s each on one shared H100.", "rev-vdW-DF2 relaxation of a slab in our DFT code, 9 runs (102 to 107 atoms): 80 to 455 s each on 16 vCPUs (AMD EPYC, Intel Xeon).", "rev-vdW-DF2 single point on a slab in our DFT code, with a search for lower electronic states, 4 runs (102 to 107 atoms): 23 to 642 s each on 16 vCPUs (AMD EPYC, Intel Xeon).", "a search for a fragment's poses with the learned potential PET-MAD (89 atoms): 483 s on 16 vCPUs (AMD EPYC).", "a search for a fragment's poses among spectators with the learned potential PET-MAD (107 atoms): 1,501 s on 16 vCPUs (Intel Xeon).", "r²SCAN+rVV10 single point on a slab in our DFT code, with a search for lower electronic states, 2 runs (102 to 107 atoms): 118 to 327 s each on 16 vCPUs (AMD EPYC, Intel Xeon).", "optB88-vdW single point on a slab in our DFT code, with a search for lower electronic states, 2 runs (102 to 107 atoms): 68 to 144 s each on 16 vCPUs (AMD EPYC, Intel Xeon).", "RPBE single point on a slab in our DFT code, with a search for lower electronic states, 2 runs (102 to 107 atoms): 38 to 39 s each on 16 vCPUs (AMD EPYC).", "rev-vdW-DF2 force constants of an adsorbate by finite differences in our DFT code (107 atoms): 1,263 s on 16 vCPUs (Intel Xeon)."]}